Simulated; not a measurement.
{"formula": "UNi2", "space_group": "P6_3/mmc", "property": "Bader charges", "method": {"name": "r²SCAN, with Bader's analysis of the density", "program": "our DFT code", "known_error": "In our tests on over 100 crystals, our DFT code's and VASP's mean charges of an element differed by 0.01 e in the median, and by about 0.3 e at most, in perchlorates, where our DFT code's match a calculation with all the electrons."}, "notes": ["A Bader charge is not an oxidation state: in a salt it's usually smaller, and in an alloy it also counts how the atoms share the space.", "Our own script averages the atoms' charges, and gives any maximum of the density on a bond between two like atoms of a non-metal or metalloid to those atoms.", "Electrons between the atoms, as in an electride, count as an atom's unless the density has a maximum there.", "The values leave out spin–orbit coupling.", "The remaining notes are on the crystal's structure and ground state.", "A partly filled 5f shell has several states in r²SCAN, and a calculation can end in one that is up to 0.1 eV per atom above the lowest, with another gap and another ranking of the magnetic orders. In our tests, r²SCAN's volumes for metals with moments on uranium ran from 4% too small to 7% too large.", "DFT can miss strong correlation in the 5f bands of uranium, so the real states at the Fermi level may be quite different.", "r²SCAN can give a metal moments that are too large, or that the real one lacks, and can choose the wrong order."], "caution": "The crystal's structure or ground state is in some doubt; see the notes after the results.", "values": {"mean_charges_e": {"U": 0.96, "Ni": -0.48}, "mean_basin_volumes_Å3": {"U": 18.5, "Ni": 12.1}}, "structure": {"cell": {"a": 4.897, "c": 8.248}, "sites": [["U", "4f", "1/3", "2/3", 0.0569], ["Ni", "2a", 0, 0, 0], ["Ni", "6h", 0.8354, 0.6708, 0.25]], "relaxed_in": "r²SCAN", "starting_structure": "a measured one from the Crystallography Open Database"}, "ground_state": {"method": "r²SCAN", "program": "our DFT code", "energy_above_hull_meV_per_atom": 30, "magnetic_order": "antiferromagnetic", "kind_of_order_is_decided_in_this_method": false}, "notes_on_the_results": {"notes": ["The remaining notes are on the crystal's structure and ground state.", "The ground state's moments on uranium are the spins alone, without the orbital moments that spin–orbit coupling brings. The real moments on uranium, and their order, may be quite different, and in many such metals they vanish.", "The magnetic order is undecided, since the lowest states are too close to rank with confidence.", "In its magnetic order, a distortion strains the crystal by up to 0.5% and shifts atoms by up to 0.03 Å, which is averaged out in the structure that is given."]}, "run_times": {"this_property": ["Our DFT code, r²SCAN single point with Bader charges (48 atoms, 216 k-points, spin-polarised): 36 min on 16 vCPUs (AMD EPYC)."]}}